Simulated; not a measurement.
{"formula": "C11H8N2", "space_group": "Fdd2", "property": "refractive index and optical absorption", "method": {"name": "r²SCAN+rVV10 by independent particles, moved to HSE06's gap, without excitons, local fields, phonons or spin–orbit coupling", "program": "dft", "known_error": "In our tests on three crystals of molecules or rare-gas atoms the refractive index was 6 to 9% too high, partly because their relaxed cells are denser than the measured ones."}, "notes": ["Local fields, which are strong in a molecule or a molecular ion, would lower the index most along its bonds, and can halve the birefringence.", "The onsets rest on HSE06's gap, which is too narrow in such crystals, and leave out excitons, which lower a real edge and so take back much of that error, or reverse it. In our two tests, that gap lay 0.3 and 0.4 eV above the measured edge of absorption.", "Coordinates of k are in the reciprocal axes of the conventional cell.", "The remaining notes are on the crystal's structure and ground state.", "In a crystal of molecules, the gap in r²SCAN+rVV10 was typically 35 to 45% narrower than by G₀W₀ in our tests."], "structure": {"cell": {"a": 10.891, "b": 12.403, "c": 12.129}, "sites": [["C", "8a", 0, 0, 0], ["C", "8a", 0, 0, 0.117], ["C", "8a", 0, 0, 0.3465], ["C", "16b", 0.0567, 0.4716, 0.1361], ["C", "16b", 0.09, 0.4556, 0.0283], ["C", "16b", 0.1107, 0.4898, 0.675], ["C", "16b", 0.1106, 0.4903, 0.7888], ["H", "16b", 0.0536, 0.2324, 0.3804], ["H", "16b", 0.0531, 0.2338, 0.5828], ["H", "16b", 0.084, 0.1619, 0.7433], ["H", "16b", 0.1067, 0.4448, 0.2077], ["N", "8a", 0, 0, 0.4621], ["N", "8a", 0, 0, 0.9045]], "relaxed_in": "r²SCAN+rVV10", "starting_structure": "a measured one from the Crystallography Open Database"}, "values": {"refractive_index_at_long_wavelengths": 1.87, "electronic_permittivity": 3.48, "refractive_index_at_589_nm": 1.94, "refractive_index_at_589_nm_by_polarisation": {"along a": 1.85, "along b": 1.56, "along c": 2.34}, "birefringence_at_long_wavelengths": 0.648, "birefringence_at_589_nm": 0.775, "abbe_number": 14, "onset_of_direct_absorption_at_1_per_μm_eV": 3.91, "onset_above_band_gap_eV": 0.05, "onset_of_direct_absorption_at_10_per_μm_eV": 4.03, "direct_absorption_at_589_nm_per_μm": 0, "efficiency_of_an_ideal_solar_cell_0.5_μm_thick_by_direct_absorption_percent": 0.1}, "ground_state": {"method": "r²SCAN+rVV10", "program": "dft", "energy_above_hull_meV_per_atom": 242, "magnetic_order": "none"}, "notes_on_the_results": {"notes": ["Every transition is moved up by 0.76 eV, which makes the least direct gap 3.91 eV, as in HSE06. The band gap in HSE06 is 3.86 eV, and without phonons nothing is absorbed between the two.", "The transition across r²SCAN+rVV10's least direct gap, at a point near k = (0.4, 0, 0.13), is forbidden or nearly so: its Kane energy 2|p|²/m is under 0.01 eV. The first transition at that point whose mean Kane energy is 1 eV or more lies 0.48 eV higher.", "Some polarisation reaches 1 per μm at 3.91 eV, and at 4.00 eV all of them do, a spread of 0.09 eV. By axis, it is first reached at 4.00 eV along a, 3.91 eV along b and 3.91 eV along c.", "Up to 11 eV, the mean ε₂, smoothed by 0.1 eV, has 5 peaks, of which the lowest in energy and the most prominent are 12 at 4.4 eV, 2.8 at 5.4 eV, 4.5 at 5.9 eV and 3.3 at 9.1 eV.", "The remaining notes are on the crystal's structure and ground state.", "Its volume ends 5% smaller than in the measured structure from which it began. The calculation leaves out thermal and zero-point expansion."]}, "run_times": {"this_property": ["HSE06 single point with band energies (42 atoms, 16 k-points, bands at 4 k-points): 24 s on 16 vCPUs (AMD EPYC).", "r²SCAN+rVV10 single point with independent-particle optics (42 atoms, 4×4×4 k-mesh, 163 bands, k·p interpolation between the k-points): 46 s on 16 vCPUs (Intel Xeon).", "r²SCAN+rVV10 single point with independent-particle optics (42 atoms, 4×4×4 k-mesh, 1 k-point for the optics, 59 empty bands): 29 s on 16 vCPUs (Intel Xeon).", "Together these used 26 vCPU-minutes."]}}